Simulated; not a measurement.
{"formula": "KGdSeS", "space_group": "R3m", "property": "magnetic ordering temperature, exchange couplings and magnons", "method": {"name": "r²SCAN+rVV10 fit to collinear orders' energies, with a classical Monte Carlo", "program": "The DFT code and UppASD 6.0.2", "known_error": "Our tests had too few crystals with such spins to give its error."}, "notes": ["These values belong to the calculated collinear order, which may well not be the real one, and another order would have others.", "The couplings are from the energies of collinear orders, with the relaxed crystal held. 14 runs were made, in cells of up to 16 atoms. The k-meshes have 24 to 49 points.", "The model leaves out anisotropy, which can hold a collinear order against a small gain.", "The Curie–Weiss temperature is much rougher than an ordering temperature, and can have the wrong sign where couplings compete.", "A coupling's neighbours are the number of such pairs that an atom of its first site has, on average.", "With the same couplings, quantum spins S would have mean-field and Curie–Weiss temperatures (S + 1)/S times as large as these classical ones.", "The model leaves out the spins' dipolar energy, which matters where they order at a few kelvin.", "The remaining notes are on the crystal's structure and ground state.", "The gap in r²SCAN+rVV10 is typically 20 to 30% too narrow, by our tests.", "r²SCAN+rVV10 can choose the wrong magnetic order, or give one to a crystal that really has none."], "caution": "Some of these results are doubtful; see the notes after them.", "structure": {"cell": {"a": 4.142, "c": 22.243}, "sites": [["K", "3a", 0, 0, 0], ["Gd", "3a", 0, 0, 0.4945], ["Se", "3a", 0, 0, 0.2343], ["S", "3a", 0, 0, 0.7625]], "relaxed_in": "r²SCAN+rVV10", "starting_structure": "a calculated one from the Open Quantum Materials Database"}, "values": {"neel_temperature_K": null, "mean_field_temperature_K": null, "curie_weiss_temperature_K": -11, "model_keeps_the_order": false, "magnon_bandwidth_meV": null, "mean_spins_with_what_they_induce_μB": {"Gd": 7.0}, "chief_couplings": [{"pair": "Gd–Gd", "distance_Å": 4.14, "neighbours": 6, "spins": "67% opposed", "J_meV": -0.42}, {"pair": "Gd–Gd", "distance_Å": 7.17, "neighbours": 6, "spins": "33% opposed", "J_meV": -0.01}, {"pair": "Gd–Gd", "distance_Å": 7.79, "neighbours": 6, "spins": "33% opposed", "J_meV": 0.0}, {"pair": "Gd–Gd", "distance_Å": 8.28, "neighbours": 6, "spins": "67% opposed", "J_meV": -0.02}]}, "ground_state": {"method": "r²SCAN+rVV10", "program": "dft", "energy_above_hull_meV_per_atom": 4, "magnetic_order": "antiferromagnetic"}, "notes_on_the_results": {"notes": ["They are fitted to E = −Σ J e·e over pairs of unit vectors, so a positive J favours parallel spins. There are 4 couplings, out to 8.3 Å, which take in those of longer bonds. The fit misses the energies by 0.00 meV per spin, where those energies span 1.8 meV per spin.", "All of one atom's couplings add up to: Gd +0.86 meV. In such a sum each counts as positive where it favours this order. In the model, parallel spins lie 1.8 meV per spin above this order, with the structure held.", "Cooled in UppASD, the model ends in a spiral or canted state, 0.20 meV per spin below this order. That gain is 32.1% of the cooled state's energy. In that state the Gd–Gd pairs at 4.14 Å that are parallel in this order have a mean cosine of −0.50, and the Gd–Gd pairs at 4.14 Å that are opposed in this order have a mean cosine of −0.50.", "In a classical Monte Carlo (UppASD) the cooled state orders at 1.5 K, against 4.9 K in mean field. Since that state isn't the collinear order that was calculated, neither of its temperatures is given as a value. In one direction its order has next to no stiffness, since its layers or chains are hardly coupled or since couplings cancel, and a lone layer or chain of such spins never quite orders. So the Monte Carlo's figure is only an estimate: the temperature at which the order spreads across the finite sample that was simulated, or across one of its layers. Whether and where the real crystal orders would depend on its anisotropy and on quantum fluctuations, which are left out."]}, "run_times": {"this_property": ["r²SCAN+rVV10 single point, 8 runs (16 atoms, 24 k-points, spin-polarised): 7 to 16 s each on 16 vCPUs, summing to 93 s.", "r²SCAN+rVV10 single point, 6 runs (8 atoms, spin-polarised): from 8 s (49 k-points) to 26 s (48 k-points) on 4 vCPUs, summing to 91 s.", "UppASD, classical Heisenberg Monte Carlo temperature scan with the model's ground state (4 spins and 48 couplings per cell, supercells of some thousands of spins): 2.1 min on 16 vCPUs (AMD EPYC).", "Together these used 65 vCPU-minutes."]}}